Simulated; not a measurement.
{"formula": "FeNbO4", "space_group": "Pnc2", "property": "Bader charges", "method": {"name": "r²SCAN+U (U = 2.5 eV on Fe), with Bader's analysis of the density", "program": "our DFT code", "known_error": "In our tests on over 100 crystals, our DFT code's and VASP's mean charges of an element differed by 0.01 e in the median, and by about 0.3 e at most, in perchlorates, where our DFT code's match a calculation with all the electrons."}, "notes": ["A Bader charge is not an oxidation state: in a salt it's usually smaller, and in an alloy it also counts how the atoms share the space.", "Our own script averages the atoms' charges, and gives any maximum of the density on a bond between two like atoms of a non-metal or metalloid to those atoms.", "The remaining notes are on the crystal's structure and ground state.", "In our tests on oxides, the gap in r²SCAN with a U missed measured ones by 0.5 eV on average, and was about as often too wide as too narrow.", "r²SCAN+U can choose the wrong magnetic order, or give one to a crystal that really has none."], "caution": "The crystal's structure or ground state is in some doubt; see the notes after the results.", "values": {"mean_charges_e": {"Fe": 1.98, "Nb": 2.88, "O": -1.21}, "mean_basin_volumes_Å3": {"Fe": 7.7, "Nb": 9.1, "O": 12.2}}, "structure": {"cell": {"a": 4.978, "b": 4.686, "c": 5.634}, "sites": [["Fe", "2a", 0, 0, 0], ["Nb", "2b", 0.5, 0, 0.3589], ["O", "4c", 0.1803, 0.2245, 0.2795], ["O", "4c", 0.332, 0.7293, 0.5554]], "relaxed_in": "r²SCAN+U (U = 2.5 eV on Fe)", "starting_structure": "a calculated one from the Alexandria database"}, "ground_state": {"method": "r²SCAN+U", "program": "our DFT code", "energy_above_hull_meV_per_atom": 12, "magnetic_order": "antiferromagnetic"}, "notes_on_the_results": {"notes": ["The remaining notes are on the crystal's structure and ground state.", "The crystal lies 12 meV per atom above another structure of this formula, a measured one (COD 2002235) in space group P2/c."]}, "run_times": {"this_property": ["Our DFT code, r²SCAN+U single point with Bader charges (12 atoms, 300 k-points, spin-polarised): 32 s on 16 vCPUs (AMD EPYC)."]}}